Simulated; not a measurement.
{"formula": "SrPdAlSi2", "space_group": "I-4m2", "property": "orbital make-up of the electronic states", "method": {"name": "r²SCAN, with Löwdin's projections of the states", "program": "our DFT code", "known_error": "In our tests on 61 crystals, our DFT code and VASP agreed within 0.05 eV on a centre and 1 point on a share nine times in ten, but another choice of orbitals often changes a share by 10 to 60% of itself, and typically moves a centre by 0.1 eV, or by 0.3 for an early metal's d and 0.7 for a metal's p."}, "notes": ["Our DFT code projects the states on free atoms' orbitals, made orthogonal by Löwdin's method, and our own script averages over energy, so counts and shares are approximate.", "A shell's centre is the mean energy of the middle 80% of its filled states, over all its element's atoms, and its marks are the means around their 10% and 90% points. Its count includes its share of the bonds, so a formally empty shell has one too.", "Energies are from the Fermi level, and states are counted down to −12 eV, or −17 for Al 3p and Si 3p. A shell may have gaps between its marks, so its centre is a mean and needn't be a level. Weight in a distant band can pull a mark far out, and the centre too.", "Densities of states are of both spins, and are converged to about 5%, except beside narrow peaks and in dips. Those at the Fermi level are averaged over about 0.1 eV, so beside a steep edge they take in its tail.", "The rest of the states lies in shells that aren't named, such as most elements' outer s, or in no orbital, as between the atoms. Most metals' empty p shells aren't projected on, so their neighbours' counts and shares take in part of that weight.", "The empty d shell of Sr is projected on for the shares, and not for the counts.", "The d shell of Sr is wide enough to take in part of the neighbours' states, so its weight at the Fermi level can be too high."], "values": {"filled_shells": {"Pd 4d": {"electrons_per_atom": 9.4, "centre_eV": -3.76, "lower_mark_eV": -5.3, "upper_mark_eV": -1.9}, "Al 3p": {"electrons_per_atom": 2.2, "centre_eV": -4.43, "lower_mark_eV": -9.3, "upper_mark_eV": -1.4}, "Si 3p": {"electrons_per_atom": 3.2, "centre_eV": -3.41, "lower_mark_eV": -6.8, "upper_mark_eV": -0.9}}, "states_at_the_fermi_level_per_eV_per_atom": 0.24, "mean_states_per_eV_per_atom_in_ranges_from_the_fermi_level": {"−1.5 to 0 eV": 0.34, "−0.3 to 0 eV": 0.24, "0 to 0.3 eV": 0.22, "0 to 1.5 eV": 0.29}, "shares_at_the_fermi_level_percent": {"Si 3p": 39, "Sr 4d": 26, "Pd 4d": 15, "Al 3p": 7, "the rest": 13}, "states_at_the_fermi_level_per_eV_per_atom_of_its_element": {"Sr 4d": 0.3, "Pd 4d": 0.18, "Al 3p": 0.084, "Si 3p": 0.23}}, "structure": {"cell": {"a": 4.199, "c": 10.58}, "sites": [["Sr", "2a", 0, 0, 0], ["Pd", "2c", 0, 0.5, 0.25], ["Al", "2d", 0, 0.5, 0.75], ["Si", "4e", 0, 0, 0.3846]], "relaxed_in": "r²SCAN", "starting_structure": "a calculated one from the Alexandria database"}, "ground_state": {"method": "r²SCAN", "program": "our DFT code", "energy_above_hull_meV_per_atom": 9, "magnetic_order": "none"}, "notes_on_the_results": {"notes": ["Within 1.5 eV of the Fermi level the density of states, per eV and atom and averaged over about 0.1 eV, is highest (0.64) at the lower end of that range. Within 1.5 eV of the Fermi level it is lowest (0.14) at +0.60 eV."]}, "run_times": {"this_property": ["Our DFT code, r²SCAN single point with density of states, 2 runs (5 atoms, 9×9×9 k-mesh, 17×17×17 k-mesh for the density of states): 42 to 45 s each on 4 vCPUs (AMD EPYC).", "Of these, the runs added for the analysis of the shells (methods run: r²SCAN) used 3.0 vCPU-minutes.", "Of these, the runs added for the analysis of the Fermi level (methods run: r²SCAN) used 2.8 vCPU-minutes.", "A calculation may also rest on runs that weren't added for it."]}}